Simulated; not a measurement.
{"title": "Selective deposition: binding and first reactions of triazole [1,2,4-triazole] on bare Cu(111)", "notation": "A star marks what is bound to the surface.", "series": [{"series": "Selective deposition: triazole [1,2,4-triazole] on each surface", "what_changes": "the surface"}, {"series": "Selective deposition: each inhibitor on bare Cu(111)", "what_changes": "the inhibitor"}], "method": {"slab": "The slab was cut from the bulk crystal, with 4 atomic layers. The lowest 2 are held at the bulk's places. For this record DFT relaxed all but the 32 held atoms of the slab's 64 (Cu₆₄), in a periodic cell of 10.07 by 10.07 Å at 120° (0.88 nm²) that is 25 Å high.", "dft": "Plane-wave PAW DFT, with a cutoff of 510 eV (around which the plane waves fade out), a 4×4 mesh of k-points shifted from Γ by 0.5 and 0.5 of a step, Gaussian smearing of 0.2 eV and a dipole correction. Each gas is one molecule in a box, at the same cutoff. Structures were converged on r²SCAN+rVV10's own forces, to 0.03 eV/Å unless a doubt says otherwise, by our optimiser, in which a learned potential only chooses the next point. Each energy is then a single point with a search for lower electronic states, magnetic ones included. The values in optB88-vdW, rev-vdW-DF2 and RPBE are such single points on r²SCAN+rVV10's structures, and not those methods' own minima or saddles. RPBE has no dispersion term, so can put a state that dispersion binds, as it does a large adsorbed molecule, far too high.", "search_for_poses": "Poses of the whole molecule were proposed by the learned potential PET-MAD-S 1.6.0 and another learned potential, from 240 starts and by brief heating. DFT relaxed 6 of the lowest. The bound state is the lowest that stayed whole, of those and of the reactions' own starts, and a lower one may exist.", "search_for_reactions": "The sorts of reaction were chosen by rule, from the molecule's groups and the face's sites. Each was searched with the potential PET-MAD (PET-MAD-S 1.6, learned from r²SCAN without spin), with D3(BJ) added, from many docked starts at a few sites of each kind and from the lowest poses, by climbing from half-made bonds and by driving them. DFT followed the likeliest paths of the likeliest sorts, going by their tops and by how firmly their products are held. A product is its own path's, and a lower one may lie at another site. A saddle has a negative curvature in DFT, and was followed down on both sides. No barrier was searched for between the gas, the bound state and a path's own start. A lower path, or another reaction altogether, may exist.", "warnings": "The optimiser's points go through the program's interface for dynamics, which can warn of a trajectory's energy whenever the search jumps to an unrelated structure. A real change of electronic state at a given structure shows against its single point, and is then listed as a doubt.", "states": "All of these are r²SCAN+rVV10's, unless a key names another method. An atom's number is its place in the cell, and a bonded neighbour is any atom within about 1.3 times the sum of the covalent radii, which at a saddle can be a mere contact. Energies count from the surface before the step, with any arriving gas far away. An imaginary wavenumber is from DFT's curvature along a direction that the optimiser's model gave, so its size is a lower limit. Atoms' moments are Hirshfeld's. Where a molecule has no bound empty level, its LUMO is a state of its box. A d band's centre is taken from 10 eV below the Fermi level to 5 eV above. The dipole is the whole cell's, and is positive where its positive end is on top. Lists of vibrations hold the other atoms still, and so can give a smaller imaginary one. Positions are those of the molecule and the atoms that hold it, with the vacuum along +z."}, "known_errors": ["This method's transition states missed our check against measurements: r²SCAN+rVV10 put 18 of 19, mostly of small molecules on silicon and metals, lower against the gas than experiments do, and was off by 0.38 eV on average (76% of their mean size, or 3.7 decades in a rate at 250 °C), and rev-vdW-DF2 by 0.30 eV (59%). A second check judged r²SCAN+rVV10's mean errors by pass marks that we fixed beforehand. Its measurements are mostly of small molecules, and its desorptions mostly of weakly bound ones, near 200 K. The 55 free-energy barriers to desorption from metals were 22% off, mostly too high, which passes, but is no better than guessing one value for all (rev-vdW-DF2 was 30% off, mostly too low, and misses). Without Au and Ag r²SCAN+rVV10's error is 32%, which would miss. The 31 on bare oxides and graphite were 18% off, which passes (rev-vdW-DF2 was 29% off, and misses). The 20 prefactors of desorption were 1.5 decades off, mostly too high, which only just passes, but is no better than guessing one value for all. The 16 free-energy barriers to a first reaction on metals were 26% off, mostly too low, which misses (rev-vdW-DF2 was 26% off, mostly too low, and misses). The 14 free-energy barriers to a layer's decomposition on metals were 51% off, mostly too high, which misses, and is no better than guessing one value for all (rev-vdW-DF2 was 50% off, and misses). The worst was four times too high, in a perfect layer that left its fragments no free site, and 3 more layers gave no value. The 10 chances that a precursor reacts at a collision were 4.2 decades off, too high in 8, which misses, and is no better than guessing one value for all (rev-vdW-DF2 was 4.0 decades off, too high in 8, and misses). About half of those references are our estimates from the dose that saturates a face, whereas the calculation is for its best site. The 12 chances that H₂ or CH₄ reacts at a collision with a metal were 1.6 decades off, too high in 12, which passes (rev-vdW-DF2 was 1.0 decades off, too high in 10, and passes). The 43 full layers' densities were 27% off, which misses. On metals the outcome was right for 42 of 43 molecules that react on heating, and 18 of 27 that leave whole, which misses. Another 5 of its slowest cases hadn't ended. No rate was checked for a precursor of Mo, Ru or Hf, on a native oxide, or for any precursor on a layer.", "In r²SCAN+rVV10, 39 bound states moved by 0.02 eV on average (1% of the binding), and by 0.2 eV at most. The tops of 34 fastest reactions moved by 0.11 eV (11% of the barrier): four were lower by 0.1 to 0.5 eV, and three were higher, the worst by 0.8 and 1.2 eV. Once a slower reaction's top fell by 0.5 eV, which made it the fastest. Both searches share their potentials and their rules for sites, so they can miss the same path.", "Outside the rates, energies are electronic ones, extrapolated to no smearing, with no zero-point, thermal or entropy terms and no spin–orbit coupling. They hold for this slab and coverage, and the slab's size wasn't varied for this case.", "The face is one ideal slab, without steps, defects or impurities other than any that its description names, and it carries one such molecule in each cell.", "These are calculated steps on ideal slabs, and no forecast of whether or where a film grows, even where the methods agree. A rule that we built on such steps called 22 of 50 published cases of selective deposition rightly (44%), where always saying “no selectivity” gets 25."], "binding": {"value": {"quantity": "adsorption energy, which is negative where it binds. With its sign turned it's the barrier to desorption, if none lies in the way of adsorption", "eV": {"r²SCAN+rVV10": -0.95, "optB88-vdW": -0.8, "rev-vdW-DF2": -0.75, "RPBE": -0.05}, "agreement": "The slab's 3 methods with dispersion agree on the sign, and span 0.20 eV, or 21% of r²SCAN+rVV10's value. RPBE, without dispersion, has the same sign as r²SCAN+rVV10."}, "relaxed_poses_above_the_lowest_in_r²SCAN+rVV10_eV": "0.00, 0.00, 0.01, 0.01, 0.02, 0.02. These are the relaxations' own energies, before any search for a lower magnetic state.", "held_by": "1 bond between its N and the face's Cu", "shortest_distances_Å": {"its N to the face's Cu": 2.02}, "states": {"the surface alone": {"bonded_neighbours_Å": {"Cu52": "9 Cu at 2.50 to 2.52"}, "bader_charges_e": {"Cu52": -0.03}, "work_function_eV": 4.93, "d_band_centres_from_the_fermi_level_eV": {"Cu52": -2.64}, "dipole_e_Å": 0.0}, "the free molecule": {"bonded_neighbours_Å": {"N66": "C67 1.32, C65 1.36", "N68": "H72 1.01, C67 1.34, N69 1.35", "N69": "C65 1.32, N68 1.35"}, "bader_charges_e": {"N66": -1.18, "N68": -0.85, "N69": -0.7}, "homo_lumo_gap_eV": {"r²SCAN+rVV10": 6.06}}, "the bound molecule": {"bonded_neighbours_Å": {"Cu52": "N69 2.02, 9 Cu at 2.55 to 2.60", "N66": "C67 1.32, C65 1.35", "N68": "H72 1.02, C67 1.34, N69 1.35", "N69": "C65 1.33, N68 1.35, Cu52 2.02"}, "bader_charges_e": {"Cu52": 0.19, "N66": -1.16, "N68": -0.85, "N69": -0.78, "sum over the atoms from the gas": 0.04}, "work_function_eV": 4.27, "dipole_e_Å": 0.33}}, "vibrations": {"method": "r²SCAN+rVV10, harmonic, with imaginary wavenumbers written as negative", "moving_atoms": "C2H3N3", "zero_point_energy_less_the_reactants_eV": 0.02, "wavenumbers_per_cm": [3410, 3254, 3234, 1524, 1469, 1369, 1326, 1264, 1199, 1148, 1092, 1006, 956, 898, 863, 687, 682, 598, 162, 150, 117, 41, 34, 22]}, "positions_Å": "Cu52 1.25 3.64 12.29; C65 2.03 4.08 15.26; N66 1.62 3.80 16.51; C67 0.51 3.11 16.33; N68 0.25 2.99 15.02; N69 1.22 3.60 14.31; H70 2.92 4.63 15.01; H71 -0.13 2.70 17.09; H72 -0.51 2.53 14.52"}, "reactions": [{"sort": "scission of its N–H bond", "equation": "triazole → C₂H₂N₃* + H*, by N–H scission", "reacting_bonds": {"where_the_path's_search_began": "with the molecule's H brought to a Cu atom bonded to nine Cu, and its N to a Cu atom bonded to nine Cu", "bonds_to_break": ["N68–H72"], "pairs_that_the_search_drew_together": ["H72–Cu60", "N68–Cu59"]}, "outcome": "One saddle was found on the path.", "values": [{"quantity": "barrier, from the bound molecule to the highest saddle", "eV": {"r²SCAN+rVV10": 0.99, "optB88-vdW": 1.08, "rev-vdW-DF2": 1.03, "RPBE": 1.2}, "agreement": "The slab's 3 methods with dispersion span 0.09 eV, or 9% of r²SCAN+rVV10's value."}, {"quantity": "energy of the highest saddle, from the reactants apart", "eV": {"r²SCAN+rVV10": 0.03, "optB88-vdW": 0.28, "rev-vdW-DF2": 0.28, "RPBE": 1.15}, "agreement": "The slab's 3 methods with dispersion agree on the sign, and span 0.25 eV."}, {"quantity": "reaction energy with all the products on the surface, from the reactants apart", "eV": {"r²SCAN+rVV10": -1.24, "optB88-vdW": -0.85, "rev-vdW-DF2": -0.82, "RPBE": 0.11}, "agreement": "The slab's 3 methods with dispersion agree on the sign, and span 0.42 eV, or 34% of r²SCAN+rVV10's value. RPBE, without dispersion, has the opposite sign to r²SCAN+rVV10."}], "states": [{"state": "the path's start", "is": "a minimum", "energy_eV": -0.95, "lengths_Å": {"N68–H72": 1.02, "H72–Cu60": 2.72, "N68–Cu59": 3.33}, "bonded_neighbours_Å": {"Cu59": "9 Cu at 2.47 to 2.56", "Cu60": "9 Cu at 2.47 to 2.56", "N68": "H72 1.02, C67 1.34, N69 1.35", "H72": "N68 1.02"}, "bader_charges_e": {"Cu59": -0.06, "Cu60": -0.07, "N68": -0.85, "H72": 0.47, "sum over the atoms from the gas": 0.05}, "work_function_eV": 4.27, "dipole_e_Å": 0.33, "other_bonds_since_the_reactants": "Cu55–N69 formed"}, {"state": "the saddle", "is": "a saddle", "energy_eV": 0.03, "lengths_Å": {"N68–H72": 1.47, "H72–Cu60": 1.86, "N68–Cu59": 2.34}, "imaginary_wavenumber_per_cm": 1261, "bonded_neighbours_Å": {"Cu59": "H72 1.80, 9 Cu at 2.49 to 2.62", "Cu60": "9 Cu at 2.47 to 2.61", "N68": "C67 1.34, N69 1.37", "H72": "Cu59 1.80"}, "bader_charges_e": {"Cu59": 0.13, "Cu60": 0.02, "N68": -0.8, "H72": 0.07, "sum over the atoms from the gas": -0.41}, "work_function_eV": 4.96, "dipole_e_Å": -0.01, "other_bonds_since_the_reactants": "Cu55–N69 formed"}, {"state": "the path's end", "is": "a minimum", "energy_eV": -1.24, "lengths_Å": {"N68–H72": 3.62, "H72–Cu60": 1.74, "N68–Cu59": 2.99}, "bonded_neighbours_Å": {"Cu59": "H72 1.74, 9 Cu at 2.49 to 2.63", "Cu60": "H72 1.74, 9 Cu at 2.50 to 2.55", "N68": "C67 1.33, N69 1.37, Cu54 1.95", "H72": "Cu64 1.71, Cu59 1.74, Cu60 1.74"}, "bader_charges_e": {"Cu59": 0.14, "Cu60": 0.09, "N68": -0.85, "H72": -0.3, "sum over the atoms from the gas": -0.87}, "work_function_eV": 5.18, "dipole_e_Å": -0.11, "other_bonds_since_the_reactants": "Cu54–N68, Cu55–N69, Cu59–H72 and Cu64–H72 formed"}], "vibrations_at_its_top": {"method": "r²SCAN+rVV10, harmonic, with imaginary wavenumbers written as negative", "moving_atoms": "C2H3N3", "zero_point_energy_less_the_reactants_eV": -0.21, "wavenumbers_per_cm": [3246, 3236, 1491, 1364, 1330, 1295, 1191, 1181, 1065, 1029, 954, 923, 888, 871, 692, 673, 660, 197, 191, 125, 95, 45, 20, -1261]}, "positions_Å": {"the saddle": "Cu55 4.99 1.46 12.25; Cu59 7.60 1.44 12.16; Cu60 6.31 3.70 12.11; C65 5.11 1.17 15.33; N66 6.04 1.25 16.30; C67 7.12 1.69 15.65; N68 6.88 1.87 14.34; N69 5.57 1.55 14.14; H70 4.10 0.84 15.48; H71 8.08 1.88 16.09; H72 7.39 2.80 13.32", "the path's end": "Cu54 6.33 -0.79 12.23; Cu55 4.95 1.51 12.21; Cu59 7.58 1.48 12.15; Cu60 6.30 3.67 12.17; Cu64 8.80 3.64 12.18; C65 5.03 1.24 15.33; N66 5.62 0.38 16.17; C67 6.21 -0.50 15.34; N68 6.00 -0.21 14.06; N69 5.23 0.93 14.05; H70 4.45 2.10 15.63; H71 6.78 -1.35 15.66; H72 7.55 2.92 13.11"}}, {"sort": "scission of one of its C–H bonds", "equation": "triazole → C₂H₂N₃* + H*, by C–H scission", "reacting_bonds": {"where_the_path's_search_began": "at a C bonded to one H and two N, over one Cu atom", "bonds_to_break": ["C67–H71"], "pairs_that_the_search_drew_together": ["H71–Cu49", "C67–Cu49"]}, "outcome": "One saddle was found on the path.", "values": [{"quantity": "barrier, from the bound molecule to the highest saddle", "eV": {"r²SCAN+rVV10": 1.1, "optB88-vdW": 1.31, "rev-vdW-DF2": 1.21, "RPBE": 1.45}, "agreement": "The slab's 3 methods with dispersion span 0.21 eV, or 19% of r²SCAN+rVV10's value."}, {"quantity": "energy of the highest saddle, from the reactants apart", "eV": {"r²SCAN+rVV10": 0.15, "optB88-vdW": 0.5, "rev-vdW-DF2": 0.45, "RPBE": 1.4}, "agreement": "The slab's 3 methods with dispersion agree on the sign, and span 0.35 eV, or 233% of r²SCAN+rVV10's value. RPBE, without dispersion, has the same sign as r²SCAN+rVV10."}, {"quantity": "reaction energy with all the products on the surface, from the reactants apart", "eV": {"r²SCAN+rVV10": -0.9, "optB88-vdW": -0.44, "rev-vdW-DF2": -0.47, "RPBE": 0.54}, "agreement": "The slab's 3 methods with dispersion agree on the sign, and span 0.46 eV, or 51% of r²SCAN+rVV10's value. RPBE, without dispersion, has the opposite sign to r²SCAN+rVV10."}], "states": [{"state": "the saddle", "is": "a saddle", "energy_eV": 0.15, "lengths_Å": {"C67–H71": 1.47, "H71–Cu49": 1.67, "C67–Cu49": 1.99}, "imaginary_wavenumber_per_cm": 1068, "bonded_neighbours_Å": {"Cu49": "H71 1.67, C67 1.99, 9 Cu at 2.47 to 2.71", "C67": "N68 1.35, N66 1.35, Cu49 1.99", "H71": "Cu49 1.67"}, "bader_charges_e": {"Cu49": 0.15, "C67": 0.82, "H71": -0.03, "sum over the atoms from the gas": -0.34}, "work_function_eV": 4.39, "dipole_e_Å": 0.27, "other_bonds_since_the_reactants": "Cu52–N66 formed"}, {"state": "the path's end", "is": "a minimum", "energy_eV": -0.89, "lengths_Å": {"C67–H71": 2.92, "H71–Cu49": 1.77, "C67–Cu49": 2.16}, "bonded_neighbours_Å": {"Cu49": "H71 1.77, C67 2.16, 9 Cu at 2.50 to 2.70", "C67": "N68 1.35, N66 1.36, Cu53 1.99, Cu49 2.16", "H71": "Cu61 1.68, Cu64 1.73, Cu49 1.77"}, "bader_charges_e": {"Cu49": 0.22, "C67": 0.69, "H71": -0.31, "sum over the atoms from the gas": -0.74}, "work_function_eV": 4.55, "dipole_e_Å": 0.19, "other_bonds_since_the_reactants": "Cu52–N66, Cu53–C67, Cu61–H71 and Cu64–H71 formed"}]}, {"sort": "scission of its N–N bond", "equation": "triazole → C₂H₃N₃*, with its ring open", "reacting_bonds": {"where_the_path's_search_began": "with the molecule's N brought to a Cu atom bonded to nine Cu, and its N to a Cu atom bonded to nine Cu", "bonds_to_break": ["N68–N69"], "pairs_that_the_search_drew_together": ["N68–Cu60", "N69–Cu59"]}, "outcome": "One saddle was found on the path. The product has a lower form, which a learned potential found and DFT relaxed, and the way to it wasn't calculated. The reaction energy is that form's.", "values": [{"quantity": "barrier, from the bound molecule to the highest saddle", "eV": {"r²SCAN+rVV10": 1.79, "optB88-vdW": 1.81, "rev-vdW-DF2": 1.84, "RPBE": 2.15}, "agreement": "The slab's 3 methods with dispersion span 0.05 eV, or 3% of r²SCAN+rVV10's value."}, {"quantity": "energy of the highest saddle, from the reactants apart", "eV": {"r²SCAN+rVV10": 0.84, "optB88-vdW": 1.01, "rev-vdW-DF2": 1.08, "RPBE": 2.1}, "agreement": "The slab's 3 methods with dispersion agree on the sign, and span 0.24 eV, or 29% of r²SCAN+rVV10's value. RPBE, without dispersion, has the same sign as r²SCAN+rVV10."}, {"quantity": "reaction energy with all the products on the surface, from the reactants apart", "eV": {"r²SCAN+rVV10": -1.31, "optB88-vdW": -0.91, "rev-vdW-DF2": -0.82, "RPBE": 0.32}, "agreement": "The slab's 3 methods with dispersion agree on the sign, and span 0.49 eV, or 37% of r²SCAN+rVV10's value. RPBE, without dispersion, has the opposite sign to r²SCAN+rVV10."}], "states": [{"state": "the saddle", "is": "a saddle", "energy_eV": 0.84, "lengths_Å": {"N68–N69": 1.88, "N68–Cu60": 2.19, "N69–Cu59": 1.93}, "imaginary_wavenumber_per_cm": 810, "bonded_neighbours_Å": {"Cu59": "N69 1.93, 9 Cu at 2.47 to 2.65", "Cu60": "N68 2.19, 9 Cu at 2.48 to 2.65", "N68": "H72 1.02, C67 1.33, Cu60 2.19", "N69": "C65 1.32, Cu59 1.93, Cu64 2.30"}, "bader_charges_e": {"Cu59": 0.2, "Cu60": 0.2, "N68": -1.07, "N69": -0.99, "sum over the atoms from the gas": -0.38}, "moments_muB": {"cell": 0.35, "Cu59": 0.01, "Cu60": 0.01, "N68": 0.11, "N69": 0.17}, "work_function_eV": 4.29, "dipole_e_Å": 0.32, "other_bonds_since_the_reactants": "Cu64–N69 formed"}, {"state": "the settled product", "bonded_neighbours_Å": {"Cu59": "N69 1.93, 9 Cu at 2.46 to 2.65", "Cu60": "N69 1.90, 9 Cu at 2.43 to 2.69", "N68": "H72 1.02, C67 1.34, Cu61 1.99", "N69": "C65 1.32, Cu60 1.90, Cu59 1.93, Cu64 1.97"}, "bader_charges_e": {"Cu59": 0.22, "Cu60": 0.23, "N68": -1.24, "N69": -1.34}, "work_function_eV": 4.61, "dipole_e_Å": 0.16}]}], "rates": {"about": "Rates are by transition-state theory, from each named method's energies on r²SCAN+rVV10's structures, with a value for each temperature. The spread is the range of the methods' logarithms. rev-vdW-DF2 and optB88-vdW are close kin, so their agreement shows little. Gases are ideal, with their translation, rigid rotation, symmetry number and spin. Calculated vibrations are r²SCAN+rVV10's harmonic ones, of the whole molecule and of the surface's light atoms that it engages. A small imaginary one counts as real, and any under 50 cm⁻¹ is raised to that. Estimated vibrations come from a rule of ours, which turns a gas's rigid motions into soft vibrations and is fitted to calculated ones, so their prefactors are only typical ones. On 919 calculated states, most of them outside that fit, it misses the free energy's thermal part by 12% on average (about 13-fold in a rate at 280 °C), and by far more with bulky ligands, so it's shifted to match a like calculated state where there is one. Every site is taken to cover 0.2 nm², to match the calculated one, to ignore its neighbours and to trap each molecule that strikes it while it's empty. Desorption follows from that by detailed balance. “At once” marks a constant over kT/h, about 10¹³ s⁻¹, where this theory fails and no spread is given. A reaction's rate is how fast an unreacted site is converted for good, if that were its only reaction. A product can fall back until its by-product leaves, or until a further step uses it up, which is assumed to take a second. Only the time that a site spends unreacted is counted, so a rate can exceed that step's. An H atom that splits off an arriving molecule on a metal is assumed not to return. The rate includes the wait for a molecule, so it can't exceed the collisions, and methods that all reach that limit may still differ on the barrier. Tunnelling, other conformers and a weakly bound molecule's free gliding are left out, so the spread isn't the whole error. These are single steps on an ideal face, and not rates of growth.", "celsius": [150, 250, 350, 450], "gas_pressure_Pa": 10, "log10_collisions_with_a_site_per_second": [4.5, 4.4, 4.4, 4.4], "the_whole_molecule": {"vibrations": "calculated", "entropy_of_adsorption_J_per_mol_K_at_250_C_and_1_bar": -158, "desorption": {"log10_prefactor_per_second_at_250_C": 16.5, "arrhenius_activation_energy_eV_at_250_C": {"r²SCAN+rVV10": 0.85, "rev-vdW-DF2": 0.65, "optB88-vdW": 0.7}, "log10_rate_constant_per_second": {"r²SCAN+rVV10": [6.3, 8.3, 9.6, 10.5], "rev-vdW-DF2": [8.7, 10.2, 11.2, 11.9], "optB88-vdW": [8.1, 9.7, 10.8, 11.6], "spread": [2.4, 1.9, 1.6, 1.4]}}, "log10_share_of_sites_taken_if_it_did_not_react": {"r²SCAN+rVV10": [-1.8, -3.8, -5.2, -6.1], "rev-vdW-DF2": [-4.2, -5.7, -6.8, -7.5], "optB88-vdW": [-3.6, -5.3, -6.4, -7.2], "spread": [2.4, 1.9, 1.6, 1.4]}}, "reactions": [{"equation": "triazole → C₂H₂N₃* + H*, by N–H scission", "note": "By r²SCAN+rVV10 at 250 °C its H could return within a second, so its rate holds only if that H is carried off.", "vibrations": "calculated", "over_its_transition_state_from_the_bound_molecule": {"log10_prefactor_per_second_at_250_C": 13.0, "arrhenius_activation_energy_eV_at_250_C": {"r²SCAN+rVV10": 0.79, "rev-vdW-DF2": 0.84, "optB88-vdW": 0.89}, "log10_rate_constant_per_second": {"r²SCAN+rVV10": [3.6, 5.4, 6.6, 7.5], "rev-vdW-DF2": [3.0, 4.9, 6.2, 7.2], "optB88-vdW": [2.5, 4.5, 5.9, 6.9], "spread": [1.1, 0.9, 0.7, 0.6]}}, "log10_reverse_rate_constant_per_second": {"r²SCAN+rVV10": [-1.0, 1.8, 3.7, 5.1], "rev-vdW-DF2": [1.1, 3.5, 5.2, 6.4], "optB88-vdW": [0.8, 3.3, 4.9, 6.2], "spread": [2.1, 1.7, 1.5, 1.3]}, "log10_chance_that_a_colliding_molecule_reacts_before_it_leaves": {"r²SCAN+rVV10": [-2.7, -2.9, -3.0, -3.0], "rev-vdW-DF2": [-5.7, -5.3, -5.0, -4.7], "optB88-vdW": [-5.7, -5.3, -4.9, -4.7], "spread": [3.0, 2.4, 2.0, 1.7]}, "log10_rate_per_site_per_second_if_it_were_the_only_reaction": {"r²SCAN+rVV10": [1.7, 1.5, 1.4, 1.4], "rev-vdW-DF2": [-1.2, -0.8, -0.6, -0.3], "optB88-vdW": [-1.2, -0.8, -0.5, -0.3], "spread": [2.9, 2.3, 2.0, 1.7]}}, {"equation": "triazole → C₂H₂N₃* + H*, by C–H scission", "note": "By r²SCAN+rVV10 at 150 °C its H could return within a second, so its rate holds only if that H is carried off.", "vibrations": "calculated and estimated", "over_its_transition_state_from_the_bound_molecule": {"log10_prefactor_per_second_at_250_C": 12.5, "log10_rate_constant_per_second": {"r²SCAN+rVV10": [1.3, 3.4, 4.9, 6.0], "rev-vdW-DF2": [0.1, 2.4, 4.1, 5.2], "optB88-vdW": [-1.1, 1.5, 3.3, 4.5], "spread": [2.4, 1.9, 1.6, 1.5]}}, "log10_rate_per_site_per_second_if_it_were_the_only_reaction": {"r²SCAN+rVV10": [-0.5, -0.4, -0.3, -0.2], "rev-vdW-DF2": [-4.1, -3.3, -2.7, -2.3], "optB88-vdW": [-4.8, -3.8, -3.1, -2.6], "spread": [4.3, 3.4, 2.8, 2.4]}}, {"equation": "triazole → C₂H₃N₃*, with its ring open", "vibrations": "calculated and estimated", "over_its_transition_state_from_the_bound_molecule": {"log10_prefactor_per_second_at_250_C": 13.0, "log10_rate_constant_per_second": {"r²SCAN+rVV10": [-6.7, -2.9, -0.4, 1.5], "rev-vdW-DF2": [-7.2, -3.4, -0.7, 1.2], "optB88-vdW": [-6.8, -3.1, -0.5, 1.4], "spread": [0.5, 0.5, 0.3, 0.3]}}, "log10_rate_per_site_per_second_if_it_were_the_only_reaction": {"r²SCAN+rVV10": [-8.5, -6.8, -5.5, -4.7], "rev-vdW-DF2": [-11.4, -9.1, -7.5, -7.1], "optB88-vdW": [-10.5, -8.4, -6.9, -6.4], "spread": [2.9, 2.3, 2.0, 2.4]}}]}, "run_times": ["placing of the adsorbate's starts, by geometry alone: 2 s on 4 vCPUs (AMD EPYC).", "relaxations with a learned potential, and not DFT, 2 runs (72 atoms): 2 to 48 s each on one shared H100.", "anneals by molecular dynamics, and relaxations with a learned potential, and not DFT, 4 runs (72 atoms): 23 to 70 s each on one shared H100.", "search for poses with the learned potential PET-MAD-S 1.6.0 and D3 (72 atoms): 2,339 s on 16 vCPUs (AMD EPYC).", "r²SCAN+rVV10 relaxation, with the learned potential PET-MAD choosing the steps, 10 runs (64 to 72 atoms): 83 to 906 s each on 16 vCPUs (AMD EPYC, Intel Xeon).", "r²SCAN+rVV10 single point, with a search for lower electronic states, 14 runs (64 to 72 atoms): 490 to 1,205 s each on 16 vCPUs (AMD EPYC, Intel Xeon).", "r²SCAN+rVV10 relaxation of a molecule in the DFT code, with the learned potential PET-MAD choosing the steps (8 atoms): 30 s on 8 vCPUs (AMD EPYC).", "r²SCAN+rVV10 single point of a molecule in the DFT code, with a search for lower electronic states (8 atoms): 32 s on 8 vCPUs (AMD EPYC).", "search for the step's paths with the learned potential PET-MAD and D3(BJ), 3 runs (72 atoms): 1,147 to 1,719 s each on 16 vCPUs (AMD EPYC).", "r²SCAN+rVV10 search for saddles and their ends in the DFT code, with the learned potential PET-MAD choosing the steps, 4 runs (72 atoms): 1,451 to 6,928 s each on 32 vCPUs (AMD EPYC, Intel Xeon).", "rev-vdW-DF2 single point of a molecule in the DFT code, with a search for lower electronic states (8 atoms): 26 s on 8 vCPUs (Intel Xeon).", "optB88-vdW single point of a molecule in the DFT code, with a search for lower electronic states (8 atoms): 39 s on 8 vCPUs (Intel Xeon).", "RPBE single point of a molecule in the DFT code, with a search for lower electronic states (8 atoms): 28 s on 8 vCPUs (Intel Xeon).", "rev-vdW-DF2 single point, with a search for lower electronic states, 3 runs (64 to 72 atoms): 218 to 417 s each on 16 vCPUs (AMD EPYC, Intel Xeon).", "optB88-vdW single point, with a search for lower electronic states, 3 runs (64 to 72 atoms): 255 to 654 s each on 16 vCPUs (AMD EPYC, Intel Xeon).", "RPBE single point, with a search for lower electronic states, 3 runs (64 to 72 atoms): 198 to 700 s each on 16 vCPUs (AMD EPYC, Intel Xeon).", "rev-vdW-DF2 single points on 3 structures in the DFT code, with a search for lower electronic states, 2 runs (72 atoms): 1,144 to 1,203 s each on 16 vCPUs (AMD EPYC).", "optB88-vdW single points on 3 structures in the DFT code, with a search for lower electronic states, 2 runs (72 atoms): 1,327 to 2,686 s each on 16 vCPUs (AMD EPYC, Intel Xeon).", "RPBE single points on 3 structures in the DFT code, with a search for lower electronic states, 2 runs (72 atoms): 800 to 970 s each on 16 vCPUs (AMD EPYC).", "r²SCAN+rVV10 single point, with a search for lower electronic states, 3 runs (72 atoms): 286 to 1,022 s each on 32 vCPUs (AMD EPYC, Intel Xeon).", "rev-vdW-DF2 single points on 3 structures in the DFT code, with a search for lower electronic states (72 atoms): 569 s on 32 vCPUs (AMD EPYC).", "optB88-vdW single points on 3 structures in the DFT code, with a search for lower electronic states (72 atoms): 561 s on 32 vCPUs (AMD EPYC).", "RPBE single points on 3 structures in the DFT code, with a search for lower electronic states (72 atoms): 838 s on 32 vCPUs (Intel Xeon).", "r²SCAN+rVV10 force constants by finite differences in the DFT code, 8 runs (72 atoms): 1,004 to 6,062 s each on 16 vCPUs (AMD EPYC, Intel Xeon).", "r²SCAN+rVV10 force constants by finite differences in the DFT code (8 atoms): 228 s on 8 vCPUs (AMD EPYC)."]}